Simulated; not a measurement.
{"formula": "Na2BeO2", "space_group": "P2_1/c", "property": "band gap under pressure", "method": {"name": "r²SCAN, from cells of slightly less and more volume with the shape and atoms relaxed, at 0 K", "program": "dft", "known_error": "In our tests of r²SCAN on nine mostly stiff crystals without moments, the gap's dE/d ln V was on average 1.0 eV from the measured one and its dE/dP 7 meV per GPa, though a soft crystal's error per GPa can be many times that."}, "notes": ["The remaining notes are on the crystal's structure and ground state.", "A measured crystal that otherwise matches it is reported with a distortion to a lower symmetry, which the calculated one lacks.", "The gap in r²SCAN is typically 20 to 30% too narrow, by our tests."], "structure": {"cell": {"a": 7.84, "b": 5.279, "c": 12.785, "beta": 118.4}, "sites": [["Na", "4e", 0.0729, 0.0516, 0.1257], ["Na", "4e", 0.1757, 0.5564, 0.2652], ["Na", "4e", 0.3539, 0.6689, 0.5343], ["Na", "4e", 0.4193, 0.1187, 0.6674], ["Be", "4e", 0.0896, 0.0428, 0.4609], ["Be", "4e", 0.2604, 0.1181, 0.3771], ["O", "4e", 0.1266, 0.6153, 0.8584], ["O", "4e", 0.1315, 0.6321, 0.0771], ["O", "4e", 0.2455, 0.2245, 0.977], ["O", "4e", 0.3623, 0.1916, 0.3062]], "relaxed_in": "r²SCAN", "starting_structure": "a measured one from the Crystallography Open Database"}, "values": {"gap_slope_with_pressure_meV_per_GPa": 74.7, "gap_slope_with_log_volume_eV": -4.51, "least_direct_gap_slope_with_log_volume_eV": -4.55, "hydrostatic_bulk_modulus_GPa": 60.4}, "ground_state": {"method": "r²SCAN", "program": "dft", "energy_above_hull_meV_per_atom": 0, "band_gap_eV": 3.51, "magnetic_order": "none"}, "notes_on_the_results": {"notes": ["With 2% less and more volume (steps of 0.02 in ln V), and the shape and atoms relaxed, the pressure changes by +1.26 and −1.16 GPa, which is a bulk modulus of 60.4 GPa. Each 1% of volume changes a by 0.37%, b by 0.29% and c by 0.23%, and the angles too.", "The r²SCAN gap changes by +91 meV when squeezed and by −89 meV when stretched, so dE/d ln V is −4.51 eV and dE/dP is 74.7 meV per GPa.", "The least direct gap changes by +92 meV when squeezed and by −90 meV when stretched, so its dE/d ln V is −4.55 eV and its dE/dP is 75.4 meV per GPa.", "The remaining notes are on the crystal's structure and ground state.", "The crystal's relaxation began in space group P2_1 with 40 atoms in the primitive cell, and ended within 0.03 Å of the higher symmetry of space group P2_1/c."]}, "run_times": {"this_property": ["r²SCAN relaxation in a fixed cell, 9 runs (40 atoms, 80 k-points): from 28 s (1 step) to 62 s (5 steps) on 16 vCPUs (AMD EPYC), summing to 6.8 min.", "r²SCAN single point with band energies, 3 runs (40 atoms, 24 k-points): from 12 s (bands at 33 k-points) to 14 s (bands at 29 k-points) on 16 vCPUs (AMD EPYC), summing to 39 s.", "Together these used 2.0 vCPU-hours."]}}